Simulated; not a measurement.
{"film": "amorphous InGaZnO₄ of low density (4.75 g/cm³)", "defect": "one added H", "method": "Plane-wave PAW DFT in VASP 6.6.1, with the potentials In_d, Ga_d_GW, Zn, O and H, at 450 eV, in a periodic amorphous cell of about 72 metal atoms, made self-consistent at the one k-point (¼, ¼, ¼). Each run begins with a rough one in PBEsol, which in a charged cell gives a BRMIX warning, as it starts from neutral atoms. Every run is a single point at a structure that r²SCAN relaxed in our DFT code, in a cell that a learned potential had quenched. A defect's structure is a minimum from a search about one site. It needn't be the lowest there, nor its charge the stable one. The cell has one defect for about 100 O, and a uniform background cancels any charge. Its O are matched to the perfect film's by the least movement, which also names any vacant site, and a distance from the defect is from the nearest of that site and its H. r²SCAN and LAK are meta-GGAs, and HSE06 is a screened hybrid. A quadrupole coupling, as NMR sees it, is C_Q = eQV_zz/h, where V_zz is the largest principal value in size of the electric field gradient at the nucleus, with the atoms at rest and no spin. η is that tensor's asymmetry, from 0 to 1, and near 1 the sign of C_Q means little. Q is 2.85783 for ²H, −25.58 for ¹⁷O, 772 for ¹¹⁵In, 107 for ⁷¹Ga and 122 for ⁶⁷Zn, in mb (Pyykkö, Mol. Phys. 116, 1328, 2018), the last good to 8%. The cores are frozen, so their polarisation is left out. The atoms described are any H, any hydroxyl's O, the nearest metal to any H on metal and, where electrons are trapped, the nearby metal or pair of metals whose spheres gain most s electrons in r²SCAN. Beside an H, those must also match the metals that hold the electrons in our DFT code. If that leaves no O or no metal, the most changed one is added, which is that within 4 Å whose 1s level the defect moves most, up or down. In, Ga and Zn count as bonded to O within 2.65, 2.35 and 2.5 Å, and to H within 2.45, 2.2 and 2.25, and H to O within 1.3.", "film's_making": "The film is modelled by 8 cubic, periodic and stoichiometric cells of 168 atoms, with no surface and no hydrogen of their own. A learned potential cooled each from a melt, at 10 K/ps from 1,900 to 700 K, in a swollen box that it then released, which left it less dense, with wider voids. r²SCAN relaxed the cells to zero pressure, though a cube keeps a shear stress of about 1 GPa, and aged them: it put a vacancy (neutral, and +2) or a proton at each O, or a hydride beside each metal atom, relaxed, undid that and relaxed again, and kept any form that was over 0.04 eV lower with no O–O or metal–metal bond. A wider search can still find lower ones. A sputtered or ALD film isn't made so, and its structure may differ.", "known_errors": "Against PySCF's r²SCAN with all electrons in 11 small molecules, the gradients at In, Ga and Zn were on average 10 to 12% too small with the usual potentials, and 2 to 4% with semicore ones, which free the next s and p shells. With either they were about 4% too small at O, and 3% too large at H. In four cells of amorphous InGaZnO₄, semicore potentials raised In's by 10%, Ga's by 9% and Zn's by 4%. No value here is corrected for that. In five defects' cells with the usual potentials, a cutoff of 600 eV or four k-points moved an element's in r²SCAN by under 1% on average. No larger cell was tried, and no second code has repeated a film.", "lab_check": "Against seven measured couplings of Zn, Ga and O in crystalline oxides and hydroxides, r²SCAN's median miss was 20%, which misses our bar of 15%, LAK's 20% and HSE06's 18%. r²SCAN's were 20 to 26% too small at three Ga, 43% at the one Zn, and up to 17% too large at three O. With semicore potentials, which we tried afterwards, its median miss was 18%. We found none at In or H, or in a film.", "series": "Quadrupole couplings: added H atoms in amorphous InGaZnO₄ of low density (4.75 g/cm³)", "cell": {"name": "cell 7, site 148", "atoms_with_no_defect": "In24 Ga24 Zn24 O96", "side_Å": 13.74, "film's_density_g/cm³": 4.75}, "charge": "−1", "hydrogen_is": "H on metal", "atoms_within_4_Å_of_the_defect_or_described_below,_by_their_numbers_in_this_cell,_xyz_in_Å": "H 168: 0.00 0.00 0.00; In 10: 1.42 -0.83 -0.59; O 96: 2.15 -0.93 1.49; Ga 34: 1.56 0.56 2.30; O 146: 1.09 -0.33 -2.60; O 95: 1.66 2.18 1.28; O 118: 0.09 0.37 3.34; O 138: 1.27 2.64 -1.82; Ga 30: 1.20 3.30 -0.14; O 165: 1.70 -2.96 -1.05; Zn 56: 0.97 1.39 -3.33; O 107: 3.57 -1.01 -0.84", "about_this_form": ["This form came from a search for H on metal, which usually isn't the lowest at this charge: in r²SCAN a hydroxyl beside a metal–metal bond is often lower."], "nuclei": [{"nucleus": "²H of atom 168", "is": "an H on metal", "neighbours_(and_how_many_O_each_metal_has)": "In at 1.75 Å (4 O); nearest O at 2.77 and 2.84 Å", "C_Q_MHz": {"r²SCAN": 0.054, "LAK": 0.057, "HSE06": 0.055}, "η": {"r²SCAN": 0.06, "LAK": 0.07, "HSE06": 0.06}}, {"nucleus": "¹⁷O of atom 146", "is": "the most changed O within 4 Å", "neighbours_(and_how_many_O_each_metal_has)": "Zn at 1.87 Å (4 O), In at 2.04 Å (5 O), In at 2.10 Å (4 O)", "from_the_defect_Å": 2.84, "in_the_perfect_film": "Zn at 1.92 Å (4 O), In at 1.99 Å (4 O), In at 2.13 Å (5 O)", "moved_from_there_Å": 0.16, "in_the_perfect_film_in_r²SCAN": {"C_Q_MHz": -5.12, "η": 0.89}, "C_Q_MHz": {"r²SCAN": 4.45, "LAK": 3.88, "HSE06": 4.68}, "η": {"r²SCAN": 0.24, "LAK": 0.22, "HSE06": 0.27}}, {"nucleus": "¹¹⁵In of atom 10", "is": "the nearest metal to an H on metal", "neighbours": "O at 2.10, 2.17, 2.19 and 2.20 Å; H at 1.75 Å; nearest metal Ga at 2.95 Å", "from_the_defect_Å": 1.75, "in_the_perfect_film": "O at 1.99, 2.03, 2.07 and 2.14 Å; nearest metal Ga at 2.89 Å", "moved_from_there_Å": 0.33, "in_the_perfect_film_in_r²SCAN": {"C_Q_MHz": -351, "η": 0.61}, "C_Q_MHz": {"r²SCAN": 467, "LAK": 454, "HSE06": 484}, "η": {"r²SCAN": 0.71, "LAK": 0.7, "HSE06": 0.71}}], "other_atoms_within_4_Å": {"columns": "the atom (and its neighbours), its distance from the defect in Å, C_Q in MHz in the perfect film in r²SCAN, the same here in r²SCAN, LAK and HSE06, and η here in r²SCAN", "rows": ["O 96 (InGaZn) 2.77 6.25 4.99 4.58 5.19 0.92", "Ga 34 (4 O) 2.84 17.1 22.4 22.6 23.4 0.91", "O 95 (Ga2Zn) 3.03 5.81 5.91 5.51 6.10 0.87", "O 118 (InGaZn) 3.36 -4.92 -4.70 -4.29 -4.88 0.95", "O 138 (Ga2Zn) 3.45 4.70 4.82 4.39 5.03 0.66", "Ga 30 (4 O) 3.52 -20.2 -21.1 -21.0 -22.0 0.58", "O 165 (In2Ga) 3.57 4.59 4.67 4.40 4.90 0.46", "Zn 56 (4 O) 3.73 44.5 43.9 44.7 44.4 0.56", "O 107 (In2Ga) 3.81 5.33 5.87 5.51 6.12 0.40"]}, "run_times": ["r²SCAN ground state, with core levels and field gradients, in VASP, 2 runs (168 to 169 atoms): 931 to 1,218 s each on 16 vCPUs (AMD EPYC).", "LAK ground state, with core levels and field gradients, in VASP (169 atoms): 1,137 s on 16 vCPUs (AMD EPYC).", "HSE06 ground state, with core levels and field gradients, in VASP (169 atoms): 3,500 s on 16 vCPUs (AMD EPYC)."]}